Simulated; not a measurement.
{"formula": "Mn5Ni8Sn3", "space_group": "R-3m", "property": "plasma frequency and Fermi velocity", "method": {"name": "r²SCAN", "program": "The DFT code and BoltzTraP2 26.3.1", "known_error": "In our tests on 28 metals, its plasma frequencies missed the measured ones by 13% in the median and were mostly too high, most of all in the magnets Fe and FeSn, at 1.7 and 2.6 times the measured."}, "notes": ["BoltzTraP2 interpolated the bands from 5753 irreducible k-points. The sums over the Fermi surface are at 300 K, without spin–orbit coupling. The plasma frequency is Drude's, unscreened. All electrons are taken to have one mean free path λ, which isn't calculated. Correlations that make electrons heavier are left out.", "These are the figures of the magnetic order that is given, and can change much with that order.", "The remaining notes are on the crystal's structure and ground state.", "r²SCAN can give a metal moments that are too large, or that the real one lacks, and can choose the wrong order."], "values": {"plasma_frequency_eV": 5.06, "rms_fermi_velocity_1e5_m_per_s": 4.85, "resistivity_times_mean_free_path_1e-16_ohm_m2": 11.8, "lowest_plasma_frequency_eV": 4.47, "highest_plasma_frequency_eV": 5.33, "resistivity_times_mean_free_path_along_best_axis_1e-16_ohm_m2": 10.9, "resistivity_times_mean_free_path_along_worst_axis_1e-16_ohm_m2": 14.2, "spin_polarisation_of_current_percent": 75}, "structure": {"cell": {"a": 4.217, "c": 41.653}, "sites": [["Mn", "3a", 0, 0, 0], ["Mn", "6c", 0, 0, 0.1246], ["Mn", "6c", 0, 0, 0.3737], ["Ni", "6c", 0, 0, 0.0599], ["Ni", "6c", 0, 0, 0.1878], ["Ni", "6c", 0, 0, 0.314], ["Ni", "6c", 0, 0, 0.4374], ["Sn", "3b", 0, 0, 0.5], ["Sn", "6c", 0, 0, 0.2506]], "relaxed_in": "r²SCAN", "starting_structure": "a calculated one from the Materials Project"}, "ground_state": {"method": "r²SCAN", "program": "dft", "energy_above_hull_meV_per_atom": 22, "magnetic_order": "ferromagnetic"}, "notes_on_the_results": {"notes": ["The plasma frequency is 5.33 eV in the ab plane and 4.47 along c, with a root mean square of 5.06.", "The resistivity times λ is 10.9 × 10⁻¹⁶ Ω m² in the ab plane and 14.2 along c, with a harmonic mean of 11.8.", "The mean plasma frequency is 4.74 eV for the majority spin and 1.78 eV for the minority spin, which add in squares. In these sums the two spins have 0.18 and 0.37 states per eV and atom, with root-mean-square velocities of 7.90 and 2.09 × 10⁵ m/s. With one relaxation time, the current's spin polarisation is 75%, in favour of the majority spin."]}, "run_times": {"this_property": ["r²SCAN single point with band energies, 45 runs (16 atoms, 578 k-points, spin-polarised): from 39 s (bands at 255 k-points) to 2.8 min (bands at 160 k-points) on 16 vCPUs, summing to 72 min.", "BoltzTraP2, band interpolation and Boltzmann transport, 5 runs (16 atoms): from 12 s (17 bands, 49 irreducible k-points) to 35 s (19 bands, 1,909 irreducible k-points) on 4 vCPUs (AMD EPYC), summing to 99 s.", "BoltzTraP2, band interpolation and Boltzmann transport (16 atoms, 19 bands, 5,753 irreducible k-points): 2.2 min on 32 vCPUs (AMD EPYC).", "Together these used 20 vCPU-hours."]}}